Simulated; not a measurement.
{"formula": "HfRh6Sb", "space_group": "P4/mmm", "property": "Bader charges", "method": {"name": "r²SCAN, with Bader's analysis of the density", "program": "our DFT code", "known_error": "In our tests on over 100 crystals, our DFT code's and VASP's mean charges of an element differed by 0.01 e in the median, and by about 0.3 e at most, in perchlorates, where our DFT code's match a calculation with all the electrons."}, "notes": ["A Bader charge is not an oxidation state: in a salt it's usually smaller, and in an alloy it also counts how the atoms share the space.", "Our own script averages the atoms' charges, and gives any maximum of the density on a bond between two like atoms of a non-metal or metalloid to those atoms.", "Electrons between the atoms, as in an electride, count as an atom's unless the density has a maximum there.", "The values leave out spin–orbit coupling."], "structure": {"cell": {"a": 5.542, "c": 3.925}, "sites": [["Hf", "1a", 0, 0, 0], ["Rh", "2f", 0, 0.5, 0], ["Rh", "4k", 0.2495, 0.2495, 0.5], ["Sb", "1c", 0.5, 0.5, 0]], "relaxed_in": "r²SCAN", "starting_structure": "a calculated one from the Alexandria database"}, "values": {"mean_charges_e": {"Hf": 1.8, "Rh": -0.42, "Sb": 0.73}, "mean_basin_volumes_Å3": {"Hf": 11.6, "Rh": 15.6, "Sb": 15.3}}, "ground_state": {"method": "r²SCAN", "program": "our DFT code", "energy_above_hull_meV_per_atom": 4, "magnetic_order": "none"}, "run_times": {"this_property": ["Our DFT code, r²SCAN single point with Bader charges (8 atoms, 784 k-points): 30 s on 4 vCPUs (AMD EPYC)."]}}